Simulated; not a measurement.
{"formula": "YPtAl2", "space_group": "Cmcm", "property": "surface energy and work function", "of": {"face": "(0 0 1)", "termination": "Al, with YPt at 1.36 Å beneath it as cut"}, "method": {"name": "r²SCAN on a slab", "program": "dft", "known_error": "In our r²SCAN tests, work functions were 0.2 eV too low on average and up to 0.7 (37 faces of 16 crystals), and five elements' mean surface energies within 21% of measurement; compounds' are untested."}, "notes": ["The surface stress is rough: in our test on one face of a metal, it went from 0.8 to 1.9 N/m with the mesh and the thickness.", "The slab is bare and stoichiometric. A learned potential (PET-OMat) chose its cut and starting positions, from which r²SCAN relaxed it. A reconstruction may have been missed, and no other thickness was tried.", "The values leave out spin–orbit coupling."], "values": {"surface_energy_J_per_m2": 1.72, "work_function_eV": 4.0, "tensile_surface_stress_averaged_over_directions_N_per_m": 1.1, "outer_atoms_move_out_from_slab_middle_A": {"Al": -0.13}}, "structure": {"cell": {"a": 4.228, "b": 10.358, "c": 6.949}, "sites": [["Y", "4c", 0, 0.0683, 0.25], ["Pt", "4c", 0, 0.7874, 0.25], ["Al", "8f", 0, 0.3506, 0.0544]], "relaxed_in": "r²SCAN", "starting_structure": "a calculated one from the Alexandria database", "slab": {"atoms": 16, "thickness_A": 13.9, "surface_cell": {"a": 4.23, "b": 5.59, "gamma": 67.8}}}, "ground_state": {"method": "r²SCAN", "program": "dft", "energy_above_hull_meV_per_atom": 0, "magnetic_order": "none"}, "notes_on_the_results": {"notes": ["The cut breaks 18.3 Y–Al (3.11 Å), 13.7 Al–Al (3.06 to 3.19 Å), 9.1 Pt–Al (2.55 Å) and 4.6 Y–Y (3.75 Å) bonds per nm², for the two new faces together."]}, "run_times": {"this_property": ["The learned potential PET-OMat, first guess at the structure, which DFT may not use (8 atoms): 9 s on 4 vCPUs (Intel Xeon).", "The learned potential PET-OMat, screening and relaxations of candidate slabs, 3 runs (at most 112 atoms): from 22 s (1 face) to 1.7 min (14 faces) on 16 vCPUs, summing to 2.5 min.", "r²SCAN relaxation in a fixed cell, 3 runs (cell with vacuum): from 18 s (16 atoms, 81 k-points, 4 steps) to 69 s (24 atoms, 54 k-points, 6 steps) on 16 vCPUs, summing to 2.0 min.", "r²SCAN single point, 6 runs: from 14 s (8 atoms, 1,690 k-points) to 85 s (40 atoms, 48 k-points, cell with vacuum) on 16 vCPUs, summing to 3.7 min.", "Together these used 2.2 vCPU-hours.", "These runs were for 3 cuts of its faces together."]}}